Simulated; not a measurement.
{"formula": "Zr5Cu4Al", "space_group": "P4/mmm", "property": "relaxed structure and formation energy", "method": {"name": "r²SCAN", "program": "dft", "known_error": "On alloys and other crystals with few anions or none in our tests, it missed measured formation enthalpies by 0.05 eV per atom and volumes by 1.5% on average. Its competing phases and elements may have used any of our builds. Put on one zero, their energies agreed within 0.13 meV per atom in nine of ten, but about one magnetic run in fifty ended in another state."}, "notes": ["A learned potential took the relaxation's first steps, and DFT finished it. No distortion of lower symmetry was looked for, except any that an order of spins or orbitals brings, so the crystal may be unstable against one.", "The hull is built from a list of measured and predicted phases of these elements, in the same method. Most of those were relaxed by a learned potential and then loosely by DFT, which in a few left the potential's cell as it was.", "In our tests the cohesive energies of 22 transition metals missed by 0.4 eV per atom on average, and a compound carries its elements' errors in proportion.", "The states at the Fermi level are averaged over about 0.1 eV.", "A label such as Zr1 counts that element's sites, in the structure's order.", "The formation energy is relative to ω-Zr (lower in r²SCAN than its usual form), fcc Cu and fcc Al.", "Our list of phases has no other structure of this formula, so none was compared.", "r²SCAN can give a metal moments that are too large, or that the real one lacks, and can choose the wrong order."], "caution": "Some of these results are doubtful; see the notes after them.", "structure": {"cell": {"a": 3.206, "c": 17.232}, "sites": [["Zr", "1a", 0, 0, 0], ["Zr", "2g", 0, 0, 0.1937], ["Zr", "2g", 0, 0, 0.3891], ["Cu", "2h", 0.5, 0.5, 0.0985], ["Cu", "2h", 0.5, 0.5, 0.2875], ["Al", "1d", 0.5, 0.5, 0.5]], "relaxed_in": "r²SCAN", "before_relaxation": {"source": "a calculated one from the Alexandria database", "space_group": "P4/mmm", "cell": {"a": 3.162, "c": 17.901}, "sites": [["Zr", "1a", 0, 0, 0], ["Zr", "2g", 0, 0, 0.1935], ["Zr", "2g", 0, 0, 0.3905], ["Cu", "2h", 0.5, 0.5, 0.097], ["Cu", "2h", 0.5, 0.5, 0.2891], ["Al", "1d", 0.5, 0.5, 0.5]]}}, "values": {"formation_energy_eV_per_atom": -0.185, "energy_above_hull_meV_per_atom": 63, "cohesive_energy_eV_per_atom": 4.95, "band_gap_eV": 0.0, "states_at_fermi_level_per_eV_per_atom": 0.6, "unenhanced_sommerfeld_coefficient_mJ_per_K2_per_mol_of_atoms": 1.42, "density_g_per_cm3": 6.91, "volume_Å3_per_atom": 17.71, "magnetic_order": "ferromagnetic", "kind_of_order_is_decided_in_this_method": false, "net_moment_μB_per_formula_unit": 2.27, "dimensions_of_bonding": 3, "is_polar": false, "nearest_neighbours_Å": {"Zr–Cu": 2.78, "Zr–Al": 2.97}, "neighbours": {"Zr1": "8 Cu at 2.83 Å and 6 Zr (4 at 3.21 and 2 at 3.34 Å)", "Zr2": "8 Cu (4 at 2.78 and 4 at 2.80 Å) and 6 Zr (4 at 3.21, 1 at 3.34 and 1 at 3.37 Å)", "Zr3": "4 Cu at 2.86 Å, 4 Al at 2.97 Å and 5 Zr (4 at 3.21 and 1 at 3.37 Å)", "Cu1": "8 Zr (4 at 2.80 and 4 at 2.83 Å) and 5 Cu (4 at 3.21 and 1 at 3.26 Å)", "Cu2": "8 Zr (4 at 2.78 and 4 at 2.86 Å) and 5 Cu (4 at 3.21 and 1 at 3.26 Å)", "Al": "8 Zr at 2.97 Å and 4 Al at 3.21 Å"}, "shortest_distances_of_other_pairs_Å": {"Cu–Al": 3.66}, "lowest_mixture_of_other_formulas": [{"formula": "Zr7Cu10", "space_group": "Cmce", "share_of_atoms": 0.567, "formation_energy_eV_per_atom": -0.183, "structure_is_from": "the Materials Project"}, {"formula": "Zr4Al3", "space_group": "P6/mmm", "share_of_atoms": 0.233, "formation_energy_eV_per_atom": -0.512, "structure_is_from": "the Materials Project"}, {"formula": "Zr2Cu", "space_group": "I4/mmm", "share_of_atoms": 0.2, "formation_energy_eV_per_atom": -0.128, "structure_is_from": "the Materials Project"}], "energy_above_that_mixture_meV_per_atom": 63}, "notes_on_the_results": {"notes": ["Another state ties with parallel spins, which are shown by convention.", "The magnetic order is undecided, since the lowest states are too close to rank with confidence."]}, "run_times": {"relaxation_and_ground_state": ["The learned potential PET-MAD, first guess at the structure, which DFT may not use (10 atoms): 13 s on 4 vCPUs (AMD EPYC).", "r²SCAN single point, 8 runs (10 atoms): from 11 s (196 k-points, light settings) to 45 s (484 k-points, spin-polarised) on 4 vCPUs (AMD EPYC), summing to 3.1 min.", "r²SCAN single point, 7 runs (spin-polarised): from 16 s (20 atoms, 128 k-points, light settings) to 67 s (40 atoms, 64 k-points, light settings) on 16 vCPUs (AMD EPYC), summing to 3.5 min.", "r²SCAN relaxation (10 atoms, 288 k-points, spin-polarised, 6 steps): 24 s on 16 vCPUs (AMD EPYC).", "r²SCAN single point, 5 runs (20 atoms, spin-polarised, light settings): from 29 s (98 k-points) to 2.3 min (100 k-points) on 16 vCPUs (AMD EPYC), summing to 4.9 min.", "r²SCAN single point with band energies (10 atoms, 484 k-points, bands at 145 k-points, spin-polarised): 22 s on 16 vCPUs (AMD EPYC).", "Together these used 2.7 vCPU-hours."]}}